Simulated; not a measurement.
{"material": "amorphous Si₇₈Ca₂₂ oxide", "family": "silicate glasses and oxynitrides", "design": {"base": "Si", "second": "Ca", "second_percent": 22, "third": null, "third_percent": 0, "fourth": null, "fourth_percent": 0, "nitrogen": 0}, "nominal_atomic_percent": {"Ca": 7.91, "O": 64.03, "Si": 28.06}, "method": "One cell of this glass, which learned potentials quenched from the melt and DFT then relaxed. One cell's values scatter about the glass's. Springs kept the hot anions from pairing. So fast a quench leaves more disorder than a real glass has, and the composition may really crystallise or unmix. VASP then calculated the cells in r²SCAN+rVV10 at one k-point, without spin. A cell counts as relaxed if no force is over 0.15 eV/Å. A learned potential proposes how the ions follow a strain or a field, and directions in which it slides are pinned. That can leave one cell's modulus a fifth too high. The moduli are Voigt's averages, an upper bound. Neighbours are counted within 1.32 times the cation's usual distance to its three nearest anions, and their means are over the cations. The mean bond length averages each kind of bond's median. The formation energy is from the elements' crystals and molecules, whose runs had their own cutoff and k-meshes, with no correction. The electrons' responses are plain r²SCAN's. The spectrum is of independent electrons on a finer mesh, with the empty bands raised by HSE06's shift. Tauc's line is fitted where α is 30,000 to 200,000 per cm, and no gap is given where it ends well below the cells' lowest transitions. The index is at 633 nm, from ε∞ in a finite field, with that spectrum's dispersion.", "check_against_measurements": {"summary": "Against measurements on dense films and bulk glasses of oxides and oxynitrides, this method's mean error, and its root-mean-square error in a change, were: density 1% low and 5% (45 cases); Young's modulus 18% low and 21% (29 cases); index 1% high and 3% (34 cases); dielectric constant κ 3% low and 37% (76 cases); Tauc gap 13% low and 23% (31 cases, and 1 with no value). Over amorphous materials of all sorts, they were 1% high and 2% for 50 bond lengths, and 1% high and 13% for 53 coordination numbers. No formation energy or thermal conductivity was compared.", "properties": {"density": {"bar": "met", "least_change_taken_as_resolved": "12%"}, "Young's modulus": {"bar": "missed, with an error in a change of 21% (23% among films), against a bar of 11% and 64% for predicting no change", "least_change_taken_as_resolved": "26%"}, "refractive index": {"bar": "missed, with an error in a change of 4.1% among films, against a bar of 3.5% and 19% for predicting no change", "least_change_taken_as_resolved": "7%"}, "dielectric constant κ": {"bar": "missed, with an error in a change of 37% (45% among films), against a bar of 15% and 90% for predicting no change", "least_change_taken_as_resolved": "57%"}, "Tauc gap": {"bar": "missed, with an error in a change of 23%, against a bar of 9% and 39% for predicting no change", "least_change_taken_as_resolved": "26%"}, "mean bond length": {"bar": "missed, with an error in a change of 2.7% among films, against a bar of 2% and 22% for predicting no change", "least_change_taken_as_resolved": "4%"}, "mean coordination number": {"bar": "missed, with an error in a change of 13% (15% among films), against a bar of 10% and 69% for predicting no change", "least_change_taken_as_resolved": "17%"}}}, "atoms_in_the_cell": {"Ca": 8, "O": 64, "Si": 28}, "density_g_per_cm3": 2.501, "youngs_modulus_gpa": 68.52, "mean_coordination": 4.389, "mean_bond_length_angstrom": 1.852, "formation_energy_ev_per_atom": -3.072, "static_dielectric_constant": 5.365, "refractive_index": 1.542, "tauc_gap_ev": 6.928, "bulk_modulus_gpa": 39.377, "shear_modulus_gpa": 28.314, "electronic_dielectric_constant": 2.347, "hse06_gap_between_levels_at_gamma_ev": 5.927, "failures": [], "structure_from_the_learned_potential": {"cubic_cell_side_angstrom": 11.271, "positions_angstrom": {"Ca": [[1.086, 4.05, 4.735], [4.457, 0.95, 0.084], [8.981, 9.261, 0.282], [4.714, 9.654, 6.162], [3.591, 4.011, 2.339], [6.95, 3.92, 2.991], [0.273, 5.767, 7.166], [5.334, 9.942, 2.543]], "O": [[0.856, 10.309, 1.245], [6.549, 9.4, 0.763], [1.459, 4.305, 2.451], [5.728, 8.962, 9.521], [10.339, 7.91, 10.487], [9.753, 1.771, 4.893], [3.16, 2.819, 4.176], [3.618, 2.312, 6.754], [10.562, 3.09, 2.81], [5.671, 2.385, 5.111], [4.344, 7.284, 4.933], [7.949, 10.373, 9.561], [8.264, 5.822, 3.817], [5.931, 0.893, 1.936], [8.021, 6.32, 6.319], [1.216, 3.466, 6.961], [2.075, 3.85, 9.802], [3.714, 6.972, 2.397], [6.616, 6.002, 8.485], [2.054, 1.248, 8.521], [0.416, 7.923, 6.818], [7.721, 3.918, 5.292], [1.623, 9.917, 8.12], [4.562, 4.645, 9.415], [4.809, 7.461, 0.105], [2.346, 10.719, 10.433], [7.723, 1.7, 6.618], [3.093, 7.923, 7.074], [5.131, 5.073, 3.577], [1.571, 11.234, 3.585], [8.702, 10.753, 5.492], [6.219, 1.115, 10.166], [3.072, 5.593, 0.228], [8.826, 1.554, 9.591], [7.688, 8.376, 7.892], [8.51, 7.304, 1.734], [9.303, 6.348, 8.529], [2.325, 8.221, 0.458], [11.193, 0.23, 9.57], [6.231, 7.473, 3.125], [10.45, 0.468, 2.659], [10.236, 4.975, 5.49], [9.221, 5.562, 11.074], [10.957, 2.855, 9.096], [2.145, 5.822, 5.65], [6.129, 3.67, 7.445], [0.052, 3.62, 0.272], [7.351, 7.301, 10.775], [6.139, 10.517, 7.478], [3.539, 10.43, 1.367], [3.92, 3.14, 0.285], [1.22, 1.721, 1.632], [2.192, 9.752, 5.634], [8.238, 1.93, 2.689], [6.991, 5.138, 1.218], [6.241, 9.879, 4.629], [1.446, 1.055, 5.985], [3.804, 0.387, 4.994], [10.085, 0.949, 7.35], [0.089, 5.456, 9.602], [8.25, 0.372, 0.524], [4.464, 5.663, 6.99], [7.938, 10.646, 2.89], [8.46, 8.476, 4.133]], "Si": [[7.492, 0.633, 1.946], [0.746, 0.294, 2.257], [7.682, 0.604, 10.23], [4.876, 6.632, 3.524], [7.892, 6.789, 7.86], [3.43, 7.073, 0.782], [9.75, 1.785, 3.292], [0.477, 3.92, 10.017], [7.865, 7.284, 3.226], [5.42, 4.988, 8.094], [6.779, 2.922, 6.192], [10.073, 6.449, 9.993], [3.431, 6.581, 6.147], [2.191, 11.257, 5.05], [7.948, 6.192, 0.569], [7.804, 9.958, 4.395], [6.081, 8.329, 10.958], [1.675, 8.816, 6.929], [4.072, 2.051, 5.216], [8.7, 5.263, 5.313], [6.857, 9.63, 8.538], [9.053, 0.938, 6.115], [1.457, 11.139, 9.134], [3.462, 4.283, 10.542], [2.029, 2.129, 7.134], [10.261, 1.406, 8.905], [2.293, 9.854, 0.568], [0.547, 3.236, 1.745]]}}, "structure_relaxed_by_dft": {"cubic_cell_side_angstrom": 11.226, "positions_angstrom": {"Ca": [[1.086, 4.0, 4.718], [4.415, 0.879, 0.067], [8.966, 9.255, 0.289], [4.696, 9.611, 6.195], [3.583, 3.902, 2.329], [6.931, 3.933, 2.956], [0.281, 5.729, 7.132], [5.27, 9.882, 2.58]], "O": [[0.798, 10.239, 1.229], [6.462, 9.4, 0.758], [1.466, 4.272, 2.447], [5.709, 8.978, 9.436], [10.319, 7.917, 10.441], [9.741, 1.758, 4.888], [3.143, 2.764, 4.179], [3.645, 2.236, 6.752], [10.492, 3.079, 2.78], [5.671, 2.338, 5.083], [4.333, 7.263, 4.925], [7.944, 10.36, 9.526], [8.288, 5.784, 3.764], [5.849, 0.881, 1.949], [8.004, 6.311, 6.253], [1.262, 3.458, 6.947], [2.092, 3.851, 9.759], [3.742, 7.045, 2.38], [6.596, 6.023, 8.419], [2.053, 1.233, 8.518], [0.358, 7.882, 6.797], [7.689, 3.901, 5.244], [1.574, 9.879, 8.085], [4.585, 4.634, 9.401], [4.754, 7.449, 0.013], [2.333, 10.63, 10.401], [7.726, 1.707, 6.619], [3.046, 7.877, 7.066], [5.083, 5.047, 3.549], [1.53, 11.175, 3.566], [8.678, 10.702, 5.49], [6.167, 1.112, 10.105], [3.105, 5.524, 0.285], [8.79, 1.594, 9.583], [7.668, 8.39, 7.806], [8.495, 7.307, 1.703], [9.282, 6.357, 8.471], [2.259, 8.136, 0.445], [11.143, 0.248, 9.592], [6.241, 7.429, 3.128], [10.365, 0.454, 2.64], [10.212, 4.91, 5.475], [9.185, 5.565, 10.999], [10.925, 2.87, 9.038], [2.119, 5.802, 5.599], [6.12, 3.666, 7.411], [0.048, 3.628, 0.258], [7.324, 7.328, 10.709], [6.153, 10.561, 7.423], [3.475, 10.333, 1.404], [3.917, 3.065, 0.276], [1.19, 1.7, 1.609], [2.153, 9.681, 5.601], [8.161, 1.92, 2.72], [6.945, 5.166, 1.198], [6.214, 9.783, 4.658], [1.451, 1.034, 5.976], [3.791, 0.335, 4.957], [10.07, 0.924, 7.351], [0.114, 5.467, 9.551], [8.185, 0.393, 0.543], [4.424, 5.626, 6.969], [7.866, 10.591, 2.898], [8.47, 8.436, 4.126]], "Si": [[7.414, 0.627, 1.964], [0.705, 0.276, 2.236], [7.64, 0.633, 10.198], [4.864, 6.616, 3.509], [7.876, 6.801, 7.791], [3.421, 7.039, 0.77], [9.689, 1.777, 3.287], [0.494, 3.928, 9.965], [7.873, 7.257, 3.204], [5.412, 4.98, 8.063], [6.766, 2.904, 6.165], [10.051, 6.457, 9.934], [3.405, 6.549, 6.121], [2.167, 11.187, 5.021], [7.914, 6.206, 0.538], [7.775, 9.897, 4.406], [6.032, 8.337, 10.881], [1.627, 8.768, 6.903], [4.076, 1.993, 5.202], [8.685, 5.23, 5.273], [6.859, 9.649, 8.475], [9.042, 0.926, 6.114], [1.436, 11.085, 9.12], [3.483, 4.24, 10.513], [2.048, 2.104, 7.124], [10.222, 1.42, 8.896], [2.242, 9.766, 0.579], [0.534, 3.226, 1.727]]}}, "run_times": ["melt and quench on the learned potential PET-MAD-S 1.6 (with VASP's single points, to correct its pressure), 6 runs (100 atoms): 4,132 to 8,112 s each on 4 vCPUs (AMD EPYC, Intel Xeon).", "r²SCAN+rVV10 relaxation in VASP, 6 runs (100 atoms): 493 to 1,715 s each on 16 vCPUs (AMD EPYC, Intel Xeon).", "r²SCAN response to a field in VASP, 4 runs (100 atoms): 1,079 to 2,523 s each on 16 vCPUs (AMD EPYC, Intel Xeon).", "r²SCAN response to a field in VASP (again, by damped steps, as the Born charges had missed their sum rule), 3 runs (100 atoms): 2,355 to 3,127 s each on 16 vCPUs (AMD EPYC).", "r²SCAN+rVV10 force constants in VASP, 4 runs (100 atoms): 554 to 957 s each on 16 vCPUs (AMD EPYC).", "r²SCAN+rVV10 elastic constants in VASP, 6 runs (100 atoms): 883 to 1,369 s each on 16 vCPUs (AMD EPYC, Intel Xeon).", "HSE06 levels in VASP, 4 runs (100 atoms): 143 to 207 s each on 16 vCPUs (AMD EPYC, Intel Xeon).", "r²SCAN optical spectrum in VASP, 4 runs (100 atoms): 477 to 852 s each on 16 vCPUs (AMD EPYC)."]}